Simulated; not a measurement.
{"formula": "ErTm5N6", "space_group": "C2/m", "property": "effective masses", "method": {"name": "r²SCAN without spin–orbit coupling or phonons, as the bare bands' conductivity masses, averaged over each edge's carriers at 300 K", "program": "Our DFT code and BoltzTraP2 26.3.1"}, "notes": ["A carrier's mass is the harmonic mean over directions.", "The distance to the next band is the least at one k-point, among the states within 0.1 eV of the edge.", "Real 4f levels, which are left out, can lie within the gap, and then take the place of a band edge.", "Coordinates of k are in the reciprocal axes of the conventional cell.", "The remaining notes are on the crystal's structure and ground state.", "Er and Tm are calculated as trivalent, with their 4f electrons held in the core, so those moments and levels are left out. Their PAW files are pslibrary's, regenerated with an added f projector that was set by agreement with VASP.", "Tm's empty 4f level may really lie below the conduction band, and narrow the gap."], "caution": "Some of these results are doubtful; see the notes after them.", "structure": {"cell": {"a": 5.865, "b": 10.158, "c": 5.865, "beta": 109.47}, "sites": [["Er", "2a", 0, 0, 0], ["Tm", "2d", 0, 0.5, 0.5], ["Tm", "4g", 0, 0.3334, 0], ["Tm", "4h", 0, 0.1668, 0.5], ["N", "4i", 0.2508, 0, 0.7495], ["N", "8j", 0.2493, 0.3329, 0.7495]], "relaxed_in": "r²SCAN", "starting_structure": "a calculated one from the Alexandria database"}, "values": {"electron_mass_mₑ": 0.2, "electron_density_of_states_mass_mₑ": 0.59, "effective_density_of_conduction_states_at_300_K_per_cm3": 1.1e+19, "conduction_bottom_at": "zone-boundary point k = (0.5, 0.5, −0.5)", "distance_to_the_next_conduction_band_eV": 1.62, "hole_mass_mₑ": 0.47, "hole_masses_by_direction_mₑ": {"along b": 0.48, "across that direction": 0.47}, "hole_density_of_states_mass_mₑ": 1.2, "effective_density_of_valence_states_at_300_K_per_cm3": 3.1e+19, "valence_top_at": "Γ", "distance_to_the_next_valence_band_eV": 0.0}, "ground_state": {"method": "r²SCAN", "program": "our DFT code", "energy_above_hull_meV_per_atom": 3, "magnetic_order_without_4f_moments": "none"}, "notes_on_the_results": {"notes": ["Three bands meet at the valence top, to within 5 meV.", "The gap of these bands, 0.50 eV, is well under HSE06's, 0.99, so a light band's mass is probably too light.", "The remaining notes are on the crystal's structure and ground state.", "At its size, the gap in r²SCAN is typically 20 to 40% too narrow, by our tests, and can be under half the real one."], "on_the_method": {"known_error": "These bands' gap is far from HSE06's, which our tests don't cover, and a light band's mass can then be off by a factor of two or more."}}, "run_times": {"this_property": ["Our DFT code, r²SCAN single point with band energies, 5 runs (12 atoms, 135 k-points): from 4 s (bands at 94 k-points) to 17 s (bands at 300 k-points) on 16 vCPUs, summing to 38 s.", "BoltzTraP2, band interpolation and Boltzmann transport (12 atoms, 4 bands, 613 irreducible k-points): 5 s on 4 vCPUs (AMD EPYC).", "Together these used 10 vCPU-minutes."]}}